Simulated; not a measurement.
{"title": "First ligand exchange, on amorphous HfO₂ with 6.7 OH per nm²: Ti(OiPr)₄ binds at O–H and loses OiPr as iPrOH", "sort": "first ligand exchange", "process": "Steps of this sort occur in a precursor's half-cycle of atomic layer deposition. These molecules and this surface are one of many combinations that were calculated for comparison, and need not be a working process.", "equation": "O–H* + Ti(OiPr)₄ → O–Ti(OiPr)₃* + iPrOH", "notation": "A star marks what is bound to the surface. OiPr is isopropoxo.", "surface": "amorphous HfO₂ with 6.7 OH per nm²", "molecules": ["Ti(OiPr)₄, tetraisopropoxotitanium (TTIP)", "iPrOH, isopropanol"], "series": [{"series": "on several surfaces: Ti(OiPr)₄ binds at X–H and loses OiPr as iPrOH", "what_changes": "the surface", "here": "amorphous HfO₂ with 6.7 OH per nm²"}, {"series": "on amorphous HfO₂ with 6.7 OH per nm²: TiL₄ binds at O–H and loses L as HL", "what_changes": "the ligand L", "here": "OiPr"}, {"series": "on amorphous HfO₂ with 6.7 OH per nm²: Ti(OiPr)₄ loses one OiPr after another, the first as it arrives from the gas", "what_changes": "the number of ligands already lost", "here": 0}], "method": {"slab": "The slab was cut from a glass that the learned potential PET-MAD-S 1.6 quenched from the melt, and that r²SCAN+rVV10 relaxed to zero stress. Its lower part is held, and carries three split water molecules. That potential placed the water, and annealed the slab, and r²SCAN+rVV10 then chose among several forms. This is one patch of 1.2 nm² of one glass, whose sites differ from each other and from other patches'. For this record DFT relaxed all but the 49 held atoms of the slab's 105 (Hf₂₈H₁₄O₆₃), in a periodic cell of 11.05 by 10.82 Å at 92° (1.19 nm²) that is 32.5 Å high.", "dft": "Plane-wave PAW DFT in our DFT code, with a cutoff of 540 eV (around which the plane waves fade out), the Γ point alone, Gaussian smearing of 0.01 eV and a dipole correction. Each gas is one molecule in a box, at the same cutoff. Structures were converged on r²SCAN+rVV10's own forces, to 0.03 eV/Å unless a doubt says otherwise, by our optimiser, in which a learned potential only chooses the next point. Each energy is then a single point with a search for lower electronic states, magnetic ones included. The values in HSE06-D3(BJ), rev-vdW-DF2, RPBE and ωB97M-V are such single points on r²SCAN+rVV10's structures, and not those methods' own minima or saddles. RPBE has no dispersion term, so can put a state that dispersion binds, as it does a large adsorbed molecule, far too high.", "search": "Paths were searched with the potential PET-MAD (PET-MAD-S 1.6, learned from r²SCAN without spin), with D3(BJ) added. From 32 choices of reacting atoms it relaxed 288 poses with the bonds half made, tried to climb from 34 of them to saddles, and drove the bonds from 20 other starts, and found 37 paths, repeats included. The choices were of these sorts: at an OH bonded to one Hf, with that group's own hydrogen; at an OH bonded to two Hf, with that group's own hydrogen; at an OH bonded to one Hf, with the proton of a neighbour, an OH bonded to one Hf; at an OH bonded to one Hf, with the proton of a neighbour, an OH bonded to two Hf; at an OH bonded to two Hf, with the proton of a neighbour, an OH bonded to two Hf; at an OH bonded to two Hf, with that group's own hydrogen, from a start that also touches an OH bonded to one Hf; at an OH bonded to one Hf, with that group's own hydrogen, from a start that also touches an OH bonded to two Hf; at an OH bonded to two Hf, with that group's own hydrogen, from a start that also touches an O atom bonded to three Hf. A second learned potential made 192 further searches for saddles and relaxed 200 poses of the adsorbed gas. The path that is given began as the second potential's proposal. 10 of the lowest paths were then tried in DFT. The record gives one that runs downhill from the gas if there is one, and otherwise the lowest, preferring those without side reactions. Each saddle has a negative curvature in DFT, and was followed down on both sides. A lower path, or another reaction altogether, may exist. Any barrier between the gas and the path's start wasn't searched for in DFT.", "zero_point_terms": "They are harmonic, from the vibrations of 13 atoms at and around the reacting bonds, with all the others held. Each is for r²SCAN+rVV10's own states, and needn't suit a method whose value is between others. None is given for a value whose free molecule isn't wholly among those atoms.", "warnings": "The optimiser's points go through the program's interface for dynamics, which can warn of a trajectory's energy whenever the search jumps to an unrelated structure. A real change of electronic state at a given structure shows against its single point, and is then listed as a doubt."}, "known_errors": ["This sort of step missed our check against measurements. Against 4 measured apparent activation energies, of silanes with silica's OH and of water with Al–CH₃, with zero-point terms added, r²SCAN+rVV10 was off by 0.27 eV on average (31% of their mean size), and too low in 2. On the same structures the error was 0.26 eV (30%) in HSE06-D3(BJ), 0.28 eV (33%) in rev-vdW-DF2, 0.48 eV (56%) in RPBE. Of 5 differences over 0.3 eV between those cases, r²SCAN+rVV10 had the right sign in 3, and was off by 0.45 eV (55%) on average. One reference was measured in supercritical CO₂, and one is our slope through two measured rates. No barrier of a metal precursor, or on a nitride, was checked. As a rough test of energies, one molecule's ligand exchanges in r²SCAN+rVV10 released this share of a whole cycle's measured heat, which includes the film's condensation: 72% for Al₂O₃.", "In 97 random steps of this kind, searched with one potential, a second search with twice the tries found a path more than 0.1 eV lower, or one with no barrier, in 16, where barriers averaged 0.9 eV. Three slower ones hadn't ended, and neither search can find a mechanism that wasn't among its routes.", "On our structures, mostly of non-metals, VASP's single points repeated 133 of r²SCAN+rVV10's barriers to 0.008 eV on average (1% of their mean size), and 159 reaction energies to 0.012 eV (1%). A finer k-mesh moved such values by under 0.01 eV on average (under 1%), and by 0.17 eV at most.", "Energies are electronic ones, extrapolated to no smearing, with no zero-point, thermal or entropy terms and no spin–orbit coupling. They hold for this slab and coverage, and the slab's size wasn't varied for this case."], "doubts": ["Some of these results are doubtful; see the notes after them."], "reacting_bonds": {"site_and_mechanism": "at an OH bonded to one Hf, with the proton of a neighbour, an OH bonded to one Hf", "bonds_to_form": ["H104–O121", "Ti106–O100"], "bonds_to_break": ["O103–H104"], "pairs_that_the_search_drew_together": ["H101–O103"], "bonds_free_to_break_or_stay": ["Ti106–O121", "O100–H101"]}, "outcome": "One saddle was found on the path. The path's largest rise is from the adsorbed complex to the products apart.", "values": [{"quantity": "barrier", "definition": "The energy of the saddle less that of the adsorbed complex. The path itself starts 0.19 eV above the latter, and no barrier between those two was calculated.", "eV": {"r²SCAN+rVV10": 0.47, "HSE06-D3(BJ)": 0.48, "rev-vdW-DF2": 0.38, "RPBE": 0.24, "ωB97M-V": 0.65}, "agreement": "The slab's 4 methods with dispersion span 0.27 eV, or 57% of r²SCAN+rVV10's value.", "zero_point_term_to_add_eV": {"r²SCAN+rVV10": -0.08}}, {"quantity": "saddle's energy from the gas", "definition": "The energy of the saddle less that of the reactants apart. It's negative where the saddle lies below the gas's level.", "eV": {"r²SCAN+rVV10": -2.17, "HSE06-D3(BJ)": -2.24, "rev-vdW-DF2": -1.72, "RPBE": 0.98, "ωB97M-V": -2.1}, "agreement": "The slab's 4 methods with dispersion agree on the sign, and span 0.52 eV, or 24% of r²SCAN+rVV10's value. RPBE, without dispersion, has the opposite sign to r²SCAN+rVV10."}, {"quantity": "reverse barrier", "definition": "The energy of the saddle less that of the path's end.", "eV": {"r²SCAN+rVV10": 0.21, "HSE06-D3(BJ)": 0.23, "rev-vdW-DF2": 0.2, "RPBE": 0.27, "ωB97M-V": 0.29}, "agreement": "The slab's 4 methods with dispersion span 0.09 eV, or 43% of r²SCAN+rVV10's value.", "zero_point_term_to_add_eV": {"r²SCAN+rVV10": -0.14}}, {"quantity": "largest rise", "definition": "Each method's own largest rise from one state to a later one, between the reactants and the products, among the states that it calculated. In r²SCAN+rVV10 it's from the adsorbed complex to the products apart.", "eV": {"r²SCAN+rVV10": 1.48, "HSE06-D3(BJ)": 1.45, "rev-vdW-DF2": 1.22, "RPBE": 0.98, "ωB97M-V": 1.66}, "agreement": "The slab's 4 methods with dispersion span 0.44 eV, or 30% of r²SCAN+rVV10's value."}, {"quantity": "adsorption energy", "definition": "The energy of the adsorbed complex less that of the reactants apart. It's negative where the gas binds, before it reacts. Only places near the reacting sites were searched.", "eV": {"r²SCAN+rVV10": -2.64, "HSE06-D3(BJ)": -2.72, "rev-vdW-DF2": -2.1, "RPBE": 0.74, "ωB97M-V": -2.75}, "agreement": "The slab's 4 methods with dispersion agree on the sign, and span 0.65 eV, or 25% of r²SCAN+rVV10's value. RPBE, without dispersion, has the opposite sign to r²SCAN+rVV10."}, {"quantity": "reaction energy", "definition": "The energy of the products apart less that of the reactants apart. It's negative where the step releases energy. The surface after was relaxed from this path's end, and may not be in its lowest form.", "eV": {"r²SCAN+rVV10": -1.16, "HSE06-D3(BJ)": -1.27, "rev-vdW-DF2": -0.88, "RPBE": 0.28, "ωB97M-V": -1.09}, "agreement": "The slab's 4 methods with dispersion agree on the sign, and span 0.39 eV, or 34% of r²SCAN+rVV10's value. RPBE, without dispersion, has the opposite sign to r²SCAN+rVV10."}, {"quantity": "reaction energy to the lowest product found", "definition": "The same equation's energy, to the lowest product of a separate search over sites and conformers, which a learned potential proposed and DFT relaxed. No path to that product was calculated. This case's series take this value. Its route or site, before it relaxed: at an OH bonded to one Hf, with that group's own hydrogen. In it O103 is bonded to Ti106 and Hf55; Ti106 is bonded to O103, O132, O143, O121 and O100. It's the lower of the two in r²SCAN+rVV10, but in RPBE the product of the plain reaction energy lies lower.", "eV": {"r²SCAN+rVV10": -1.73, "HSE06-D3(BJ)": -1.84, "rev-vdW-DF2": -1.35, "RPBE": 0.34, "ωB97M-V": -1.82}, "agreement": "The slab's 4 methods with dispersion agree on the sign, and span 0.49 eV, or 28% of r²SCAN+rVV10's value. RPBE, without dispersion, has the opposite sign to r²SCAN+rVV10."}, {"quantity": "reaction energy before anything leaves", "definition": "The energy of the path's end less that of the reactants apart.", "eV": {"r²SCAN+rVV10": -2.38, "HSE06-D3(BJ)": -2.47, "rev-vdW-DF2": -1.92, "RPBE": 0.71, "ωB97M-V": -2.39}, "agreement": "The slab's 4 methods with dispersion agree on the sign, and span 0.55 eV, or 23% of r²SCAN+rVV10's value. RPBE, without dispersion, has the opposite sign to r²SCAN+rVV10."}, {"quantity": "desorption energy of what leaves", "definition": "The energy of the products apart less that of the path's end. It includes the surface's relaxation afterwards, and no barrier to it was searched for.", "eV": {"r²SCAN+rVV10": 1.23, "HSE06-D3(BJ)": 1.2, "rev-vdW-DF2": 1.04, "RPBE": -0.43, "ωB97M-V": 1.3}, "agreement": "The slab's 4 methods with dispersion agree on the sign, and span 0.26 eV, or 21% of r²SCAN+rVV10's value. RPBE, without dispersion, has the opposite sign to r²SCAN+rVV10."}], "rate_constants": {"about": "log₁₀ of rates in s⁻¹ over one saddle at one site, by harmonic transition-state theory. Each takes its method's energies, and r²SCAN+rVV10's quantum vibrations of the atoms that the zero-point terms cover, with those under 50 cm⁻¹ raised to that. The spread is that of the methods with dispersion. It isn't the whole error, since tunnelling, other paths, anharmonic motion and the other atoms' entropy are left out. None is given where a barrier is too low for the theory, or from a molecule that the method binds by under 3kT. They haven't been checked against measurements, and aren't rates of growth or etching.", "tables": [{"of": "From the adsorbed complex over the saddle. The molecule can desorb instead, so this doesn't rank gases by how readily they react. The products lie above this saddle, so the whole step can be far slower.", "rates": [{"celsius": 100, "log10_per_second": {"r²SCAN+rVV10": 7.1, "HSE06-D3(BJ)": 6.9, "rev-vdW-DF2": 8.3, "RPBE": null, "ωB97M-V": 4.7}, "spread_in_decades": 3.6}, {"celsius": 200, "log10_per_second": {"r²SCAN+rVV10": 8.2, "HSE06-D3(BJ)": 8.1, "rev-vdW-DF2": 9.1, "RPBE": null, "ωB97M-V": 6.3}, "spread_in_decades": 2.8}, {"celsius": 300, "log10_per_second": {"r²SCAN+rVV10": 8.9, "HSE06-D3(BJ)": 8.8, "rev-vdW-DF2": 9.6, "RPBE": null, "ωB97M-V": 7.3}, "spread_in_decades": 2.3}, {"celsius": 400, "log10_per_second": {"r²SCAN+rVV10": 9.4, "HSE06-D3(BJ)": 9.3, "rev-vdW-DF2": 10.0, "RPBE": null, "ωB97M-V": 8.0}, "spread_in_decades": 2.0}]}, {"of": "Backwards from the path's end over the saddle. The molecule can desorb instead, so this doesn't rank gases by how readily they react.", "rates": [{"celsius": 100, "log10_per_second": {"r²SCAN+rVV10": 11.6, "HSE06-D3(BJ)": 11.4, "rev-vdW-DF2": 11.8, "RPBE": null, "ωB97M-V": 10.6}, "spread_in_decades": 1.2}, {"celsius": 200, "log10_per_second": {"r²SCAN+rVV10": 11.9, "HSE06-D3(BJ)": 11.7, "rev-vdW-DF2": 12.0, "RPBE": null, "ωB97M-V": 11.1}, "spread_in_decades": 0.9}, {"celsius": 300, "log10_per_second": {"r²SCAN+rVV10": 12.1, "HSE06-D3(BJ)": 11.9, "rev-vdW-DF2": 12.2, "RPBE": null, "ωB97M-V": 11.4}, "spread_in_decades": 0.8}, {"celsius": 400, "log10_per_second": {"r²SCAN+rVV10": 12.2, "HSE06-D3(BJ)": 12.1, "rev-vdW-DF2": null, "RPBE": null, "ωB97M-V": 11.6}}]}]}, "states": {"about": "All of these are r²SCAN+rVV10's, unless a key names another method. An atom's number is its place in the cell, and a bonded neighbour is any atom within about 1.3 times the sum of the covalent radii, which at a saddle can be a mere contact. Energies count from the surface before the step, with any arriving gas far away. An imaginary wavenumber is from DFT's curvature along a direction that the optimiser's model gave, so its size is a lower limit. Stiff vibrations are the harmonic ones above 1300 cm⁻¹, of the atoms around the reacting bonds alone. A slab's gap and edges are those of the whole thin slab at its k-points, surface states and underside included, so they aren't the material's own. Where a molecule has no bound empty level, its LUMO is a state of its box. The dipole is the whole cell's, and is positive where its positive end is on top.", "in_order": [{"state": "the surface before the step", "is": "a minimum", "lengths_Å": {"O103–H104": 0.96, "H101–O103": 2.18, "O100–H101": 0.97}, "stiff_vibrations_per_cm": [3672, 3869], "bonded_neighbours_Å": {"O100": "H101 0.97, Hf71 2.00", "H101": "O100 0.97", "O103": "H104 0.96, Hf55 2.03", "H104": "O103 0.96"}, "bader_charges_e": {"O100": -1.28, "H101": 0.59, "O103": -1.26, "H104": 0.56}, "gap_eV": {"r²SCAN+rVV10": 4.29, "HSE06-D3(BJ)": 5.31}, "band_edges_from_the_vacuum_eV": {"r²SCAN+rVV10": {"highest_filled": -5.69, "lowest_empty": -1.4}, "HSE06-D3(BJ)": {"highest_filled": -6.39, "lowest_empty": -1.07}}, "dipole_e_Å": 0.45}, {"state": "the arriving gas", "is": "a molecule of TiC₁₂H₂₈O₄", "lengths_Å": {"Ti106–O121": 1.8}, "stiff_vibrations_per_cm": [1306, 1348, 2973], "bonded_neighbours_Å": {"Ti106": "O110 1.80, O121 1.80, O132 1.81, O143 1.81", "O121": "C119 1.41, Ti106 1.80"}, "bader_charges_e": {"Ti106": 2.26, "O121": -1.17}, "homo_lumo_gap_eV": {"r²SCAN+rVV10": 4.69, "HSE06-D3(BJ)": 5.96}}, {"state": "the adsorbed complex", "is": "a minimum off the path, the lowest that was found with the gas whole, which may lie at another site", "energy_eV": -2.64, "lengths_Å": {"Ti106–O121": 1.8, "O143–Hf71": 2.19, "Ti106–O100": 2.04}, "stiff_vibrations_per_cm": [1350, 2940, 3803, 3814], "bonded_neighbours_Å": {"Hf71": "O80 2.08, O56 2.09, O70 2.14, O100 2.14, O143 2.19, O67 2.23, O61 2.25", "O100": "H101 0.96, Ti106 2.04, Hf71 2.14", "Ti106": "O121 1.80, O132 1.88, O110 1.91, O100 2.04, O143 2.05, O103 2.20", "O121": "C119 1.40, Ti106 1.80", "O143": "C141 1.43, Ti106 2.05, Hf71 2.19"}, "bader_charges_e": {"Hf71": 2.76, "O100": -1.27, "Ti106": 2.36, "O121": -1.16, "O143": -1.22, "sum over the atoms from the gas": -0.04}, "gap_eV": {"r²SCAN+rVV10": 3.31, "HSE06-D3(BJ)": 4.55}, "dipole_e_Å": 0.84, "other_bonds_since_the_reactants": "Hf71–O143 and O103–Ti106 formed"}, {"state": "the path's start", "is": "a minimum", "energy_eV": -2.45, "lengths_Å": {"H104–O121": 2.43, "Ti106–O100": 2.08, "O103–H104": 0.96, "H101–O103": 3.33, "Ti106–O121": 2.11, "O100–H101": 0.96}, "other_bonds_since_the_reactants": "Hf71–O121 and O103–Ti106 formed"}, {"state": "the saddle", "is": "a saddle", "energy_eV": -2.17, "lengths_Å": {"H104–O121": 1.25, "Ti106–O100": 2.06, "O103–H104": 1.2, "H101–O103": 3.53, "Ti106–O121": 2.99, "O100–H101": 0.97}, "angles_deg": {"O103–H104–O121": 163, "Ti106–O121–H104": 48, "O121–Ti106–O100": 60, "H101–O100–Ti106": 110}, "imaginary_wavenumber_per_cm": 745, "stiff_vibrations_per_cm": [1330, 1350, 1545, 3001, 3740], "bonded_neighbours_Å": {"O100": "H101 0.97, Ti106 2.06, Hf71 2.16", "H101": "O100 0.97", "O103": "H104 1.20, Ti106 1.96, Hf55 2.09", "H104": "O103 1.20, O121 1.25", "Ti106": "O110 1.82, O143 1.83, O132 1.90, O103 1.96, O100 2.06", "O121": "H104 1.25, C119 1.42, Hf71 2.20"}, "bader_charges_e": {"O100": -1.27, "H101": 0.58, "O103": -1.27, "H104": 0.62, "Ti106": 2.32, "O121": -1.23}, "gap_eV": {"r²SCAN+rVV10": 3.21, "HSE06-D3(BJ)": 4.45}, "dipole_e_Å": 0.65, "other_bonds_since_the_reactants": "Hf71–O121 and O103–Ti106 formed"}, {"state": "the path's end", "is": "a minimum", "energy_eV": -2.38, "lengths_Å": {"H104–O121": 0.99, "Ti106–O100": 2.07, "O103–H104": 1.8, "H101–O103": 3.5, "Ti106–O121": 3.19, "O100–H101": 0.97}, "stiff_vibrations_per_cm": [1325, 1410, 3071, 3247, 3752], "bonded_neighbours_Å": {"O100": "H101 0.97, Ti106 2.07, Hf71 2.13", "H101": "O100 0.97", "O103": "Ti106 1.87, Hf55 2.01", "H104": "O121 0.99", "Ti106": "O110 1.83, O143 1.84, O103 1.87, O132 1.95, O100 2.07", "O121": "H104 0.99, C119 1.44, Hf71 2.33"}, "bader_charges_e": {"O100": -1.27, "H101": 0.58, "O103": -1.24, "H104": 0.62, "Ti106": 2.31, "O121": -1.2}, "gap_eV": {"r²SCAN+rVV10": 3.54, "HSE06-D3(BJ)": 4.79}, "dipole_e_Å": 0.57, "other_bonds_since_the_reactants": "Hf71–O121 and O103–Ti106 formed"}, {"state": "the surface after the step", "is": "a minimum", "lengths_Å": {"Ti106–O100": 2.07, "H101–O103": 3.46, "O100–H101": 0.97}, "stiff_vibrations_per_cm": [3716], "bonded_neighbours_Å": {"O100": "H101 0.97, Ti106 2.07, Hf71 2.09", "H101": "O100 0.97", "O103": "Ti106 1.82, Hf55 1.98", "Ti106": "O110 1.80, O103 1.82, O143 1.87, O132 2.00, O100 2.07"}, "bader_charges_e": {"O100": -1.27, "H101": 0.59, "O103": -1.2, "Ti106": 2.31}, "gap_eV": {"r²SCAN+rVV10": 3.82, "HSE06-D3(BJ)": 5.06}, "band_edges_from_the_vacuum_eV": {"r²SCAN+rVV10": {"highest_filled": -5.75, "lowest_empty": -1.93}, "HSE06-D3(BJ)": {"highest_filled": -6.48, "lowest_empty": -1.42}}, "dipole_e_Å": 0.45, "other_bonds_since_the_reactants": "O103–Ti106 formed, and O51–Hf55 parted"}, {"state": "the leaving gas", "is": "a molecule of C₃H₈O", "lengths_Å": {"H104–O121": 0.96}, "stiff_vibrations_per_cm": [1339, 1392, 2951, 3811], "bonded_neighbours_Å": {"H104": "O121 0.96", "O121": "H104 0.96, C119 1.43"}, "bader_charges_e": {"H104": 0.55, "O121": -1.11}, "homo_lumo_gap_eV": {"r²SCAN+rVV10": 6.3, "HSE06-D3(BJ)": 6.88}}]}, "structures": {"about": "Positions in Å of the reacting groups and the atoms that hold them, with the vacuum along +z. The slab is periodic in its plane, so two bonded atoms may be printed a cell apart. The minima and saddles are r²SCAN+rVV10's.", "the path's start": "Hf55 4.16 4.70 16.72; Hf71 7.40 6.67 15.48; O100 5.94 7.77 16.57; H101 5.09 8.04 16.20; O103 5.18 5.52 18.37; H104 5.95 4.96 18.49; Ti106 6.14 7.46 18.62; C107 7.26 6.98 22.58; C108 6.79 6.13 21.41; C109 5.48 5.41 21.71; O110 6.67 6.92 20.26; H111 8.19 7.49 22.34; H112 6.50 7.73 22.83; H113 7.42 6.36 23.46; H114 7.57 5.37 21.22; H115 4.71 6.14 21.96; H116 5.14 4.85 20.84; H117 5.61 4.73 22.55; C118 9.64 6.10 19.09; C119 8.69 5.49 18.07; C120 8.08 4.17 18.52; O121 7.70 6.42 17.63; H122 10.15 6.95 18.65; H123 9.10 6.43 19.97; H124 10.39 5.36 19.38; H125 9.30 5.24 17.19; H126 7.46 3.75 17.73; H127 8.87 3.45 18.75; H128 7.48 4.29 19.44; C129 9.13 9.57 19.38; C130 7.71 10.10 19.36; C131 7.19 10.44 20.75; O132 6.84 9.19 18.70; H133 9.81 10.34 19.77; H134 9.20 8.69 20.02; H135 9.47 9.30 18.38; H136 7.70 11.02 18.76; H137 7.19 9.55 21.37; H138 6.18 10.83 20.69; H139 7.84 11.19 21.21; C140 3.93 8.89 21.05; C141 3.69 9.00 19.56; C142 2.20 8.96 19.25; O143 4.33 7.94 18.87; H144 3.51 9.76 21.57; H145 4.99 8.83 21.28; H146 3.44 7.99 21.44; H147 4.11 9.95 19.19; H148 1.69 9.82 19.70; H149 1.99 8.95 18.18; H150 1.76 8.05 19.68", "the saddle": "Hf55 4.20 4.84 16.77; Hf71 7.42 6.66 15.48; O100 6.08 7.80 16.72; H101 6.09 8.73 16.45; O103 5.39 5.76 18.22; H104 6.54 5.63 17.91; Ti106 5.64 7.63 18.73; C107 7.25 6.12 22.29; C108 6.33 5.93 21.10; C109 4.91 5.58 21.53; O110 6.34 7.12 20.33; H111 8.25 6.41 21.97; H112 6.86 6.91 22.94; H113 7.31 5.20 22.87; H114 6.71 5.12 20.46; H115 4.51 6.37 22.17; H116 4.26 5.48 20.65; H117 4.90 4.64 22.08; C118 9.51 5.54 19.08; C119 8.75 4.96 17.90; C120 8.21 3.56 18.15; O121 7.70 5.85 17.50; H122 9.96 6.49 18.80; H123 8.85 5.70 19.93; H124 10.31 4.86 19.38; H125 9.46 4.89 17.07; H126 7.69 3.21 17.26; H127 9.03 2.88 18.37; H128 7.53 3.56 19.01; C129 8.78 9.25 19.23; C130 7.49 10.02 19.50; C131 7.22 10.20 20.98; O132 6.39 9.38 18.86; H133 9.64 9.77 19.64; H134 8.71 8.26 19.70; H135 8.94 9.11 18.16; H136 7.58 11.02 19.04; H137 7.11 9.22 21.46; H138 6.30 10.77 21.13; H139 8.04 10.74 21.45; C140 3.45 9.09 21.17; C141 3.24 9.17 19.67; C142 1.76 9.14 19.30; O143 3.89 8.08 19.02; H144 3.02 9.96 21.66; H145 4.51 9.04 21.40; H146 2.96 8.19 21.56; H147 3.70 10.09 19.28; H148 1.26 10.02 19.70; H149 1.61 9.11 18.22; H150 1.29 8.25 19.73", "the path's end": "Hf55 4.19 4.91 16.86; Hf71 7.43 6.64 15.43; O100 6.21 7.75 16.79; H101 6.33 8.69 16.59; O103 5.25 5.82 18.30; H104 6.99 5.52 17.93; Ti106 5.58 7.61 18.76; C107 7.35 6.14 22.26; C108 6.35 5.97 21.13; C109 4.95 5.70 21.66; O110 6.36 7.15 20.35; H111 8.34 6.40 21.87; H112 7.03 6.94 22.93; H113 7.44 5.22 22.84; H114 6.65 5.13 20.49; H115 4.63 6.51 22.31; H116 4.24 5.61 20.83; H117 4.93 4.77 22.24; C118 9.63 5.28 19.14; C119 8.89 4.80 17.91; C120 8.31 3.40 18.03; O121 7.87 5.75 17.54; H122 10.06 6.26 18.96; H123 8.95 5.34 19.99; H124 10.44 4.59 19.39; H125 9.60 4.81 17.08; H126 7.76 3.14 17.13; H127 9.11 2.67 18.19; H128 7.65 3.35 18.91; C129 8.75 9.10 19.00; C130 7.54 9.96 19.37; C131 7.42 10.16 20.87; O132 6.35 9.40 18.84; H133 9.68 9.57 19.33; H134 8.66 8.12 19.48; H135 8.80 8.95 17.92; H136 7.68 10.95 18.90; H137 7.29 9.20 21.37; H138 6.56 10.79 21.10; H139 8.32 10.64 21.27; C140 3.52 9.25 21.14; C141 3.25 9.27 19.64; C142 1.76 9.26 19.33; O143 3.84 8.12 19.03; H144 3.12 10.15 21.61; H145 4.59 9.20 21.33; H146 3.04 8.38 21.59; H147 3.72 10.15 19.20; H148 1.29 10.18 19.71; H149 1.57 9.18 18.26; H150 1.28 8.41 19.82"}, "notes_on_the_results": {"doubts": ["In the saddle the molecule comes within 2.7 Å of its periodic image, so the values are those of a crowded layer.", "This path's product lies 0.6 eV above the lowest that was found in r²SCAN+rVV10, so the rise to it is this path's alone, and the step's may be far lower."]}, "run_times": ["search for the step's paths with the learned potential PET-MAD and D3(BJ) (150 atoms): 11,006 s on 16 vCPUs (AMD EPYC).", "first guesses at the step's saddles with the learned potential PET-MAD and D3(BJ) (150 atoms): 768 s on 16 vCPUs (AMD EPYC).", "searches for saddles and their ends with a learned potential, and not DFT, 3 runs (150 atoms): 38 to 287 s each on one shared H100.", "turning groups about their bonds, with no energies: 5 s on 4 vCPUs (AMD EPYC).", "relaxations with a learned potential, and not DFT, 2 runs (138 to 150 atoms): 49 to 64 s each on one shared H100.", "checks of the proposed structures with the learned potential PET-MAD and D3(BJ), 2 runs (150 atoms): 96 to 669 s each on 8 vCPUs (AMD EPYC, Intel Xeon).", "r²SCAN+rVV10 relaxation in our DFT code, with the learned potential PET-MAD choosing the steps, 10 runs (105 to 150 atoms): 69 to 271 s each on 16 vCPUs (AMD EPYC, Intel Xeon).", "r²SCAN+rVV10 single point in our DFT code, with a search for lower electronic states, 13 runs (105 to 150 atoms): 129 to 395 s each on 16 vCPUs (AMD EPYC, Intel Xeon).", "r²SCAN+rVV10 relaxation of a molecule in our DFT code, with the learned potential PET-MAD choosing the steps (45 atoms): 53 s on 16 vCPUs (AMD EPYC).", "r²SCAN+rVV10 single point of a molecule in our DFT code, with a search for lower electronic states (45 atoms): 74 s on 16 vCPUs (AMD EPYC).", "r²SCAN+rVV10 search for saddles and their ends in our DFT code, with the learned potential PET-MAD choosing the steps (150 atoms): 2,389 s on 16 vCPUs (Intel Xeon).", "search for the lowest product with the learned potential PET-MAD and D3(BJ) (150 atoms): 1,094 s on 16 vCPUs (AMD EPYC).", "r²SCAN+rVV10 relaxation of a molecule in our DFT code, with the learned potential PET-MAD choosing the steps, 2 runs (12 atoms): 38 s each on 8 vCPUs (AMD EPYC, Intel Xeon).", "r²SCAN+rVV10 single point of a molecule in our DFT code, with a search for lower electronic states, 2 runs (12 atoms): 38 to 62 s each on 8 vCPUs (AMD EPYC, Intel Xeon).", "rev-vdW-DF2 single point in our DFT code, with a search for lower electronic states, 2 runs (105 to 138 atoms): 106 to 122 s each on 16 vCPUs (Intel Xeon).", "RPBE single point in our DFT code, with a search for lower electronic states, 2 runs (105 to 138 atoms): 73 to 75 s each on 16 vCPUs (AMD EPYC, Intel Xeon).", "HSE06-D3(BJ) single point in our DFT code, with a search for lower electronic states, 2 runs (105 to 138 atoms): 570 to 605 s each on 16 vCPUs (AMD EPYC).", "ωB97M-V single point in our DFT code, with a search for lower electronic states (138 atoms): 2,863 s on 16 vCPUs (Intel Xeon).", "rev-vdW-DF2 single point of a molecule in our DFT code, with a search for lower electronic states (45 atoms): 37 s on 16 vCPUs (AMD EPYC).", "RPBE single point of a molecule in our DFT code, with a search for lower electronic states (45 atoms): 30 s on 16 vCPUs (AMD EPYC).", "HSE06-D3(BJ) single point of a molecule in our DFT code, with a search for lower electronic states (45 atoms): 26 s on one H200.", "ωB97M-V single point of a molecule in our DFT code, with a search for lower electronic states (45 atoms): 27 s on one H200.", "rev-vdW-DF2 single point of a molecule in our DFT code, with a search for lower electronic states (12 atoms): 19 s on 8 vCPUs (Intel Xeon).", "RPBE single point of a molecule in our DFT code, with a search for lower electronic states (12 atoms): 31 s on 8 vCPUs (Intel Xeon).", "HSE06-D3(BJ) single point of a molecule in our DFT code, with a search for lower electronic states (12 atoms): 23 s on 8 vCPUs (Intel Xeon).", "ωB97M-V single point of a molecule in our DFT code, with a search for lower electronic states (12 atoms): 174 s on 8 vCPUs (Intel Xeon).", "ωB97M-V single point in our DFT code, with a search for lower electronic states (105 atoms): 46 s on one H100.", "rev-vdW-DF2 single points on 4 structures in our DFT code, with a search for lower electronic states (150 atoms): 759 s on 16 vCPUs (Intel Xeon).", "RPBE single points on 4 structures in our DFT code, with a search for lower electronic states (150 atoms): 544 s on 16 vCPUs (Intel Xeon).", "HSE06-D3(BJ) single points on 4 structures in our DFT code, with a search for lower electronic states (150 atoms): 4,246 s on 16 vCPUs (Intel Xeon).", "ωB97M-V single points on 4 structures in our DFT code, with a search for lower electronic states (150 atoms): 12,941 s on 16 vCPUs (Intel Xeon).", "r²SCAN+rVV10 force constants by finite differences in our DFT code, 6 runs (45 to 150 atoms): 291 to 2,874 s each on 16 vCPUs (AMD EPYC, Intel Xeon).", "r²SCAN+rVV10 force constants by finite differences in our DFT code (12 atoms): 89 s on 8 vCPUs (Intel Xeon)."]}